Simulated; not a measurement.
{"formula": "C36H28Fe3N10S2", "space_group": "P-1", "property": "Bader charges", "method": {"name": "r²SCAN+rVV10, with Bader's analysis of the density", "program": "our DFT code", "known_error": "In our tests on over 100 crystals, our DFT code's and VASP's mean charges of an element differed by 0.01 e in the median, and by about 0.3 e at most, in perchlorates, where our DFT code's match a calculation with all the electrons."}, "notes": ["Sites are numbered by element in the order of the structure's list, and are given only where an element's atoms differ by 0.05 e or more.", "A Bader charge is not an oxidation state: in a salt it's usually smaller, and in an alloy it also counts how the atoms share the space.", "Our own script averages the atoms' charges, and gives any maximum of the density on a bond between two like atoms of a non-metal or metalloid to those atoms."], "caution": "The crystal's structure or ground state is in some doubt; see the notes after the results.", "values": {"mean_charges_e": {"Fe": 1.01, "C": 0.07, "N": -0.87, "H": 0.1, "S": 0.16}, "charges_of_unlike_sites_e": {"Fe1": 1.36, "Fe2": 0.83, "C1": -0.13, "C2": -0.14, "C3": -0.15, "C4": -0.15, "C5": 0.25, "C6": -0.13, "C7": -0.16, "C8": 0.49, "C9": -0.13, "C10": 0.46, "C11": -0.15, "C12": 0.43, "C13": -0.15, "C14": 0.51, "C15": 0.52, "C16": -0.02, "C17": 0.0, "C18": -0.02, "N1": -0.09, "N2": -0.67, "N3": -1.42, "N4": -0.92, "N5": -1.27, "H1": 0.07, "H2": 0.12, "H3": 0.08, "H4": 0.08, "H5": 0.08, "H6": 0.09, "H7": 0.12, "H8": 0.1, "H9": 0.08, "H10": 0.1, "H11": 0.19, "H12": 0.07, "H13": 0.07, "H14": 0.11}, "mean_basin_volumes_Å3": {"Fe": 9.6, "C": 10.7, "N": 12.5, "H": 6.5, "S": 32.4}}, "structure": {"cell": {"a": 7.486, "b": 10.161, "c": 11.934, "alpha": 112.53, "beta": 92.96, "gamma": 104.09}, "sites": [["Fe", "1a", 0, 0, 0], ["Fe", "2i", 0.0317, 0.6938, 0.3519], ["C", "2i", 0.0561, 0.3841, 0.8316], ["C", "2i", 0.09, 0.2439, 0.7684], ["C", "2i", 0.1158, 0.69, 0.5149], ["C", "2i", 0.1469, 0.8395, 0.527], ["C", "2i", 0.1535, 0.482, 0.7809], ["C", "2i", 0.2073, 0.2566, 0.6803], ["C", "2i", 0.2186, 0.6195, 0.4244], ["C", "2i", 0.2176, 0.1328, 0.2581], ["C", "2i", 0.2474, 0.4045, 0.6872], ["C", "2i", 0.242, 0.8664, 0.8605], ["C", "2i", 0.2688, 0.8616, 0.4436], ["C", "2i", 0.2843, 0.7367, 0.7949], ["C", "2i", 0.3128, 0.7255, 0.3804], ["C", "2i", 0.3223, 0.0212, 0.8882], ["C", "2i", 0.3189, 0.2558, 1.0207], ["C", "2i", 0.4352, 0.7703, 0.1], ["C", "2i", 0.4819, 0.0775, 0.8476], ["C", "2i", 0.5151, 0.6808, 0.0095], ["N", "2i", 0.0525, 0.6924, 0.8984], ["N", "2i", 0.1005, 0.8338, 0.9215], ["N", "2i", 0.125, 0.0532, 0.162], ["N", "2i", 0.1642, 0.6332, 0.8207], ["N", "2i", 0.2354, 0.1093, 0.9691], ["H", "2i", 0.0243, 0.6389, 0.5631], ["H", "2i", 0.0319, 0.1449, 0.7835], ["H", "2i", 0.0249, 0.5874, 0.0951], ["H", "2i", 0.0814, 0.9187, 0.5852], ["H", "2i", 0.2243, 0.5058, 0.3934], ["H", "2i", 0.253, 0.1687, 0.6149], ["H", "2i", 0.2489, 0.3228, 0.0872], ["H", "2i", 0.3152, 0.9622, 0.4285], ["H", "2i", 0.3081, 0.7237, 0.1277], ["H", "2i", 0.3284, 0.4479, 0.6302], ["H", "2i", 0.3865, 0.7128, 0.735], ["H", "2i", 0.4011, 0.7053, 0.3105], ["H", "2i", 0.4496, 0.5626, -0.0387], ["H", "2i", 0.4592, -0.0019, 0.2208], ["S", "2i", 0.3526, 0.2363, 0.3891]], "relaxed_in": "r²SCAN+rVV10", "starting_structure": "a measured one from the Crystallography Open Database"}, "ground_state": {"method": "r²SCAN+rVV10", "program": "our DFT code", "energy_above_hull_meV_per_atom": 266, "magnetic_order": "none"}, "notes_on_the_results": {"notes": ["The basins leave out 2% of the cell, where the density is under 0.001 electrons per bohr³.", "The remaining notes are on the crystal's structure and ground state.", "The crystal's relaxation moved far from the starting structure.", "Its volume ends 6% smaller than in the measured structure from which it began. The calculation leaves out thermal and zero-point expansion.", "In our tests on crystals of molecules, so narrow a gap in r²SCAN+rVV10 was typically 40 to 50% narrower than HSE06's."]}, "run_times": {"this_property": ["Our DFT code, r²SCAN+rVV10 single point with Bader charges (79 atoms, 60 k-points): 79 s on 16 vCPUs (Intel Xeon)."]}}